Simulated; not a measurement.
{"formula": "Pr2Br5", "space_group": "P2_1/m", "property": "Bader charges", "method": {"name": "r²SCAN+rVV10, with Bader's analysis of the density", "program": "our DFT code", "known_error": "In our tests on ten compounds of lanthanides with 4f in the core, our DFT code's charge on the lanthanide was 0.03 to 0.08 e higher than VASP's, and no other element's differed by more."}, "notes": ["A Bader charge is not an oxidation state: in a salt it's usually smaller, and in an alloy it also counts how the atoms share the space.", "Our own script averages the atoms' charges, and gives any maximum of the density on a bond between two like atoms of a non-metal or metalloid to those atoms.", "The remaining notes are on the crystal's structure and ground state.", "Pr is calculated as trivalent, with its 4f electrons held in the core, so their moment and levels are left out. Its PAW file is pslibrary's, regenerated with an added f projector that was set by agreement with VASP.", "r²SCAN+rVV10 can choose the wrong magnetic order, or give one to a crystal that really has none."], "caution": "The crystal's structure or ground state is in some doubt; see the notes after the results.", "structure": {"cell": {"a": 7.809, "b": 4.186, "c": 13.334, "beta": 91.17}, "sites": [["Pr", "2e", 0.0754, 0.25, 0.3404], ["Pr", "2e", 0.576, 0.25, 0.8387], ["Br", "2e", 0.149, 0.25, 0.1187], ["Br", "2e", 0.1711, 0.25, 0.7291], ["Br", "2e", 0.4568, 0.25, 0.3236], ["Br", "2e", 0.6509, 0.25, 0.0695], ["Br", "2e", 0.8072, 0.25, 0.51]], "relaxed_in": "r²SCAN+rVV10", "starting_structure": "a calculated one from the Materials Project"}, "values": {"mean_charges_e": {"Pr": 1.79, "Br": -0.72}, "mean_basin_volumes_Å3": {"Pr": 21.9, "Br": 34.4}}, "ground_state": {"method": "r²SCAN+rVV10", "program": "our DFT code", "energy_above_hull_meV_per_atom": 0, "magnetic_order_without_4f_moments": "antiferromagnetic", "kind_of_order_is_decided_in_this_method": false}, "notes_on_the_results": {"notes": ["The remaining notes are on the crystal's structure and ground state.", "The magnetic order is undecided, since the lowest states are too close to rank with confidence.", "The gap depends on the order: in r²SCAN+rVV10 and on the same k-points, another state, with a net moment of 1.0 μB per formula unit, has a gap that is 0.24 eV narrower.", "Where a spin is spread over several atoms, as here, the gap in r²SCAN+rVV10 was typically about half of HSE06's in our tests."]}, "run_times": {"this_property": ["Our DFT code, r²SCAN+rVV10 single point with Bader charges (28 atoms, 48 k-points, spin-polarised): 76 s on 16 vCPUs (AMD EPYC)."]}}